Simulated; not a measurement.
{"formula": "Ca6CuAg3", "space_group": "P2_1/m", "property": "orbital make-up of the electronic states", "method": {"name": "r²SCAN, with Löwdin's projections of the states", "program": "our DFT code", "known_error": "In our tests on 61 crystals, our DFT code and VASP agreed within 0.05 eV on a centre and 1 point on a share nine times in ten, but another choice of orbitals often changes a share by 10 to 60% of itself, and typically moves a centre by 0.1 eV, or by 0.3 for an early metal's d and 0.7 for a metal's p."}, "notes": ["Our DFT code projects the states on free atoms' orbitals, made orthogonal by Löwdin's method, and our own script averages over energy, so counts and shares are approximate.", "A shell's centre is the mean energy of the middle 80% of its filled states, over all its element's atoms, and its marks are the means around their 10% and 90% points. Its count includes its share of the bonds, so a formally empty shell has one too.", "Energies are from the Fermi level, and states are counted down to −12 eV. A shell may have gaps between its marks, so its centre is a mean and needn't be a level. Weight in a distant band can pull a mark far out, and the centre too.", "Densities of states are of both spins, and are converged to about 5%, except beside narrow peaks and in dips. Those at the Fermi level are averaged over about 0.1 eV, so beside a steep edge they take in its tail.", "The empty d shell of Ca is projected on for the shares, and not for the counts.", "The d shell of Ca is wide enough to take in part of the neighbours' states, so its weight at the Fermi level can be too high."], "caution": "Some of these results are doubtful; see the notes after them.", "values": {"filled_shells": {"Cu 3d": {"electrons_per_atom": 9.9, "centre_eV": -2.87, "lower_mark_eV": -3.1, "upper_mark_eV": -2.7}, "Ag 4d": {"electrons_per_atom": 9.9, "centre_eV": -5.18, "lower_mark_eV": -5.5, "upper_mark_eV": -4.8}}, "states_at_the_fermi_level_per_eV_per_atom": 0.66, "mean_states_per_eV_per_atom_in_ranges_from_the_fermi_level": {"−1.5 to 0 eV": 0.46, "−0.3 to 0 eV": 0.56, "0 to 0.3 eV": 0.64, "0 to 1.5 eV": 0.9}, "shares_at_the_fermi_level_percent": {"Ca 3d": 52, "Ag 4d": 1, "Cu 3d": 1, "the rest": 46}, "states_at_the_fermi_level_per_eV_per_atom_of_its_element": {"Ca 3d": 0.57, "Cu 3d": 0.052, "Ag 4d": 0.025}}, "structure": {"cell": {"a": 11.202, "b": 4.217, "c": 13.564, "beta": 111.32}, "sites": [["Ca", "2e", 0.0191, 0.25, 0.3835], ["Ca", "2e", 0.0735, 0.25, 0.9036], ["Ca", "2e", 0.4045, 0.25, 0.5783], ["Ca", "2e", 0.6546, 0.25, 0.8952], ["Ca", "2e", 0.66, 0.25, 0.2078], ["Ca", "2e", 0.7435, 0.25, 0.6725], ["Cu", "2e", 0.4163, 0.25, 0.2794], ["Ag", "2e", 0.1561, 0.25, 0.1569], ["Ag", "2e", 0.4093, 0.25, 0.9676], ["Ag", "2e", 0.803, 0.25, 0.4644]], "relaxed_in": "r²SCAN", "starting_structure": "a calculated one from the Alexandria database"}, "ground_state": {"method": "r²SCAN", "program": "our DFT code", "energy_above_hull_meV_per_atom": 80, "magnetic_order": "none"}, "notes_on_the_results": {"notes": ["Within 1.5 eV of the Fermi level the density of states, per eV and atom and averaged over about 0.1 eV, is highest (1.15) at +1.10 eV. Within 1.5 eV of the Fermi level it is lowest (0.34) at −1.30 eV.", "The rest of the states lies in shells that aren't named, such as most elements' outer s, or in no orbital, as between the atoms. At the Fermi level it is so large that the named shells are a poor description. Most metals' empty p shells aren't projected on, so their neighbours' counts and shares take in part of that weight."]}, "run_times": {"this_property": ["Our DFT code, r²SCAN single point with density of states, 2 runs (20 atoms, 108 k-points, 672-point k-mesh for the density of states): 2.6 to 4.2 min each on 16 vCPUs (Intel Xeon).", "Of these, the runs added for the analysis of the shells (methods run: r²SCAN) used 42 vCPU-minutes.", "Of these, the runs added for the analysis of the Fermi level (methods run: r²SCAN) used 67 vCPU-minutes.", "A calculation may also rest on runs that weren't added for it."]}}